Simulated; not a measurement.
{"formula": "LaCrTeO6", "space_group": "P-31c", "property": "lattice thermal conductivity", "of": {"temperature_K": 600}, "method": {"name": "the phonons' Boltzmann equation with three-phonon, four-phonon and isotope scattering but none by spins, and wave-like tunnelling between branches, on forces from r²SCAN+U", "program": "The DFT code, phono3py 4.13 and FourPhonon 1.3, with our own scripts for the force constants", "known_error": "In our test of r²SCAN near 300 K on 44 crystals that are bonded in three dimensions, it lay typically 13% above single crystals' measured values and 50% above polycrystals', and one in ten was off by a factor of 2. None of those was a metal or a magnet, or held hydrogen."}, "notes": ["The crystal is taken as perfectly ordered, and any mixing of its elements on one kind of site, as in a solid solution, would usually lower the conductivity, and greatly if their masses differ widely.", "The conductivity is a mean over directions, for the perfect lattice as it is at 0 K, whether or not that survives to this temperature.", "The force constants were fitted to the forces in 40 randomly displaced supercells, with Born charges found by perturbation theory with PBEsol+U, on the crystal as relaxed in that, with a U of 2.8 eV on Cr.", "The strongest bonds set the cubic forces' share, which says little of a loosely held atom.", "The carriers' medians are weighted by the heat that each mode carries, and that of the free path needn't be the product of the other two. These medians follow whichever modes still carry the heat, so more scattering can raise them.", "Branches are counted from the lowest at each wavevector.", "The phonons' mesh has 405 wavevectors, and a listed mode's share of the heat is that of all its equivalent wavevectors together. The modes nearest Γ also stand for the longer waves that the mesh misses, so their shares, and those of the lowest frequencies, depend on the mesh.", "Tunnelling between branches is in the conductivity, and is left out of the shares of the heat and of the medians.", "The grains' walls are taken to scatter every phonon. The values by axis within one grain have the bulk crystal's tunnelling.", "The heat capacity and the diffusivity too are the vibrations' alone.", "Wavevectors q are in the reciprocal axes of the conventional cell.", "The values leave out spin–orbit coupling.", "The remaining notes are on the crystal's structure and ground state.", "In our tests on oxides, the gap in r²SCAN with a U missed measured ones by 0.5 eV on average, and was about as often too wide as too narrow.", "r²SCAN+U can choose the wrong magnetic order, or give one to a crystal that really has none."], "caution": "Some of these results are doubtful; see the notes after them.", "structure": {"cell": {"a": 5.173, "c": 10.422}, "sites": [["La", "2b", 0, 0, 0], ["Cr", "2c", "1/3", "2/3", 0.25], ["Te", "2d", "2/3", "1/3", 0.25], ["O", "12i", 0.0089, 0.3757, 0.6462]], "relaxed_in": "r²SCAN+U (U = 1 eV on Cr)", "starting_structure": "a calculated one from the Materials Project"}, "values": {"conductivity_W_per_m_K": 4.0, "conductivity_by_axis_W_per_m_K": {"a": 4.4, "b": 4.4, "c": 3.1}, "isotopically_pure_conductivity_W_per_m_K": 4.0, "conductivity_in_100_nm_grains_W_per_m_K": 3.3, "conductivity_by_axis_within_one_100_nm_grain_W_per_m_K": {"a": 3.7, "b": 3.7, "c": 2.6}, "frequency_below_which_heat_is_carried_in_100_nm_grains_cm-1": {"50%": 83, "90%": 326}, "percent_of_heat_by_the_lowest_three_branches_in_100_nm_grains": 49, "lattice_thermal_diffusivity_mm2_per_s": 1.4, "isochoric_heat_capacity_MJ_per_m3_K": 2.84, "heat_carriers": {"median_free_path_nm": 11, "median_speed_km_per_s": 2.7, "median_lifetime_ps": 4.4, "percent_of_heat_capacity_that_carries_half_the_heat": 1.9}, "frequency_below_which_heat_is_carried_cm-1": {"50%": 73, "90%": 316}, "percent_of_heat_by_frequency_cm-1": {"0 to 50": 20, "50 to 100": 48, "100 to 150": 9, "150 to 200": 6, "200 to 250": 3, "250 to 300": 2, "300 to 350": 7, "over 350": 5}, "percent_of_heat_by_branch": {"1": 15, "2": 18, "3": 23, "4": 6, "5": 7, "6": 4, "7 to 54": 28}, "modes_that_carry_the_most_heat": [{"branch": 3, "at": "q = (1/9, 0, 0)", "equivalent_wavevectors": 6, "frequency_cm-1": 55, "speed_km_per_s": 6.4, "lifetime_ps": 14, "percent_of_heat": 7.7}, {"branch": 3, "at": "q = (1/9, 0, 1/5)", "equivalent_wavevectors": 12, "frequency_cm-1": 64, "speed_km_per_s": 5.9, "lifetime_ps": 6.1, "percent_of_heat": 4.7}, {"branch": 2, "at": "q = (1/9, 0, 1/5)", "equivalent_wavevectors": 12, "frequency_cm-1": 33, "speed_km_per_s": 3.5, "lifetime_ps": 16, "percent_of_heat": 4.2}, {"branch": 1, "at": "q = (1/9, 0, 1/5)", "equivalent_wavevectors": 12, "frequency_cm-1": 33, "speed_km_per_s": 3.6, "lifetime_ps": 12, "percent_of_heat": 3.6}, {"branch": 3, "at": "q = (0, 0, 1/5)", "equivalent_wavevectors": 2, "frequency_cm-1": 36, "speed_km_per_s": 5.5, "lifetime_ps": 25, "percent_of_heat": 2.8}, {"branch": 2, "at": "q = (1/9, 0, 0)", "equivalent_wavevectors": 6, "frequency_cm-1": 32, "speed_km_per_s": 3.8, "lifetime_ps": 9.5, "percent_of_heat": 1.9}, {"branch": 5, "at": "q = (1/9, 0, 2/5)", "equivalent_wavevectors": 12, "frequency_cm-1": 84, "speed_km_per_s": 4.7, "lifetime_ps": 4.8, "percent_of_heat": 1.9}, {"branch": 2, "at": "q = (1/9, 0, 2/5)", "equivalent_wavevectors": 12, "frequency_cm-1": 52, "speed_km_per_s": 3.4, "lifetime_ps": 7.0, "percent_of_heat": 1.4}], "heat_capacity_weighted_anharmonic_linewidth_percent_of_frequency": 2.1, "cubic_forces_at_classical_thermal_displacements_percent_of_harmonic": 19, "four_phonon_percent_of_heat_carrying_phonons_scattering": 9, "tunnelling_percent_of_conductivity": 11}, "ground_state": {"method": "r²SCAN+U", "program": "dft", "energy_above_hull_meV_per_atom": 0, "magnetic_order": "antiferromagnetic"}, "notes_on_the_results": {"notes": ["The forces are those of the antiferromagnetic state that was calculated, at 0 K. Its spins then have less symmetry than the crystal, so the fit averages the force constants over their domains, and misses the harmonic forces by 0.9%. Heat that the spins carry is left out, and so is their scattering of phonons. That scattering would lower the lattice's part, above all where the spins are disordered. In our test at 300 K, MnF₂, MnO and MnTe, and NiO and Fe₂O₃ with a U, came out at 0.7 to 1.4 times their measured conductivities, but Cr₂O₃ at 3.4 times.", "The conductivity would be 9% higher without four-phonon scattering, and 1% higher in the relaxation-time approximation.", "Our own correction for the longest sound waves, which phono3py's mesh samples poorly, gives 10% of the conductivity.", "Tunnelling isn't calculated again for the mean values without four-phonon scattering, with one isotope of each element and in grains, but is held at 0.42 W/(m K).", "By the fitted force constants, the lowest optical mode at Γ is 86 cm⁻¹, moving the atoms mostly perpendicular to c, with 46% of its kinetic energy on Te, 35% on O and 19% on Cr; and the lowest mode of the waves that double the cell, at M, is 38 cm⁻¹, moving the atoms mostly perpendicular to c, with 55% of its kinetic energy on La, 20% on Te and 18% on O. Under 40 cm⁻¹ the fit can be off by tens of cm⁻¹, and can hide a weak instability.", "A separate calculation of its harmonic spectrum, by frozen waves, found no imaginary mode at its own wavevectors."]}, "run_times": {"this_property": ["Drawing of randomly displaced supercells: 5 s on 4 vCPUs (Intel Xeon).", "r²SCAN+U single point, 44 runs (spin-polarised): from 36 s (180 atoms, 1 k-point) to 2.1 min (180 atoms, 4 k-points) on 16 vCPUs (AMD EPYC), summing to 52 min.", "PBEsol+U single point (36 atoms, 24 k-points, spin-polarised): 22 s on 4 vCPUs (AMD EPYC).", "PBEsol+U single point (36 atoms, 90 k-points, spin-polarised): 29 s on 16 vCPUs (AMD EPYC).", "PBEsol+U relaxation (36 atoms, 24 k-points, spin-polarised, 6 steps): 24 s on 16 vCPUs (AMD EPYC).", "PBEsol+U single point with band energies, 3 runs (36 atoms, 90 k-points, spin-polarised): from 21 s (bands at 10 k-points) to 62 s (bands at 75 k-points) on 16 vCPUs (AMD EPYC), summing to 1.9 min.", "PBEsol+U DFPT permittivity and Born charges with their ground state (36 atoms, 45 k-points, 96-point k-mesh for the field's response in a reduced basis, spin-polarised): 7.3 min on 32 vCPUs (AMD EPYC).", "phono3py and FourPhonon, phonon Boltzmann transport with three-phonon scattering and randomly sampled four-phonon processes, after a fit of force constants to given forces (18 atoms, 405 three-phonon q-points): 3.4 min on 16 vCPUs (AMD EPYC).", "Together these used 19 vCPU-hours."]}}